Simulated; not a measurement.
{"formula": "TlVCl2F", "space_group": "P4/mmm", "property": "magnetic ground state among collinear orders", "method": {"name": "r²SCAN+U (U = 1 eV on V)", "program": "dft", "known_error": "On oxides and halides with a U in our tests, it told rightly whether a magnet has a net moment or is an antiferromagnet in 158 of 184, missed measured ordered moments by 0.3 μB on average, and gave an order to 10 of 11 that really have none. Its competing phases and elements may have used any of our builds. Put on one zero, their energies agreed within 0.13 meV per atom in nine of ten, but about one magnetic run in fifty ended in another state."}, "notes": ["The moments are spins alone, and a site's is that within a sphere whose radius is about 0.4 of its atom's shortest bond.", "The values with spin–orbit coupling rest on a further run, with no atom moved and the spins started along c. All the others leave it out.", "In our tests on five chlorides and bromides, the gap in r²SCAN with a U was up to 1.5 eV too narrow. We have tested no fluoride, whose gap may be several eV too narrow.", "With spin–orbit coupling a gap in r²SCAN+U is usually too narrow, so it needn't be nearer the real one than the gap without."], "caution": "Some of these results are doubtful; see the notes after them.", "values": {"magnetic_order": "antiferromagnetic", "kind_of_order_is_decided_in_this_method": true, "net_moment_μB_per_formula_unit": 0.0, "site_moments_μB": {"V": [2.21, -2.21]}, "with_spin_orbit": {"sizes_of_spin_moments_μB": {"V": 2.21}}, "without_it_on_the_same_k_points": {"sizes_of_spin_moments_μB": {"V": 2.21}}, "list_of_orders": [{"order": "the ground state's order (spins opposed in all of the V–V pairs at 4.10 Å and all at 5.10 Å)", "energy_meV_per_magnetic_atom": -35}, {"order": "spins opposed in all of the V–V pairs at 4.10 Å and half at 5.10 Å", "energy_meV_per_magnetic_atom": -25}, {"order": "spins opposed in none of the V–V pairs at 4.10 Å and all at 5.10 Å", "energy_meV_per_magnetic_atom": -21}, {"order": "spins opposed in all of the V–V pairs at 4.10 Å and none at 5.10 Å", "energy_meV_per_magnetic_atom": -13.7}, {"order": "parallel spins", "energy_meV_per_magnetic_atom": 0}]}, "structure": {"cell": {"a": 5.088, "c": 4.095}, "sites": [["Tl", "1a", 0, 0, 0], ["V", "1d", 0.5, 0.5, 0.5], ["Cl", "2e", 0, 0.5, 0.5], ["F", "1c", 0.5, 0.5, 0]], "relaxed_in": "r²SCAN+U (U = 1 eV on V)", "starting_structure": "a calculated one from the Alexandria database"}, "ground_state": {"method": "r²SCAN+U", "program": "dft", "energy_above_hull_meV_per_atom": 46}, "notes_on_the_results": {"notes": ["By their coarse meshes of k-points, the list's energies can be several meV off.", "Spins are opposed in all of the V–V pairs at 4.09 Å and in all at 5.09 Å. The spins form alternating (111) layers, 2.7 Å apart. The pairs that Cl or F bridges at over 140° are V–F–V at 4.09 Å (180°), all opposed; and V–Cl–V at 5.09 Å (180°), all opposed.", "This is the lowest state found from seven collinear starts. The list's distances and energies, per V, are from rougher runs with fewer k-points, on the structure relaxed from parallel spins. With the two compared states relaxed and with the full k-points, this state lies 35 meV per V below parallel spins. The list leaves out further states, from −11.0 up."]}}